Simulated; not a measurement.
{"formula": "CaMn2PuO6", "space_group": "Cm", "property": "Bader charges", "method": {"name": "r²SCAN+U (U = 1.7 eV on Mn and 1 eV on Pu), with Bader's analysis of the density", "program": "our DFT code", "known_error": "In our tests on over 100 crystals, our DFT code's and VASP's mean charges of an element differed by 0.01 e in the median, and by about 0.3 e at most, in perchlorates, where our DFT code's match a calculation with all the electrons."}, "notes": ["A Bader charge is not an oxidation state: in a salt it's usually smaller, and in an alloy it also counts how the atoms share the space.", "Our own script averages the atoms' charges, and gives any maximum of the density on a bond between two like atoms of a non-metal or metalloid to those atoms.", "Electrons between the atoms, as in an electride, count as an atom's unless the density has a maximum there.", "The values leave out spin–orbit coupling.", "The remaining notes are on the crystal's structure and ground state.", "An order of f orbitals can distort a crystal far more here than it really does.", "r²SCAN+U can choose the wrong magnetic order, or give one to a crystal that really has none."], "caution": "The crystal's structure or ground state is in some doubt; see the notes after the results.", "structure": {"cell": {"a": 7.658, "b": 7.644, "c": 5.384, "beta": 134.63}, "sites": [["Ca", "2a", 0, 0, 0], ["Mn", "4b", 0.0113, 0.2507, 0.5115], ["Pu", "2a", 0.5265, 0, 0.032], ["O", "2a", 0.1075, 0, 0.609], ["O", "2a", 0.426, 0, 0.4158], ["O", "4b", 0.2561, 0.3016, 0.0112], ["O", "4b", 0.2575, 0.3001, 0.5036]], "relaxed_in": "r²SCAN+U (U = 1.7 eV on Mn and 1 eV on Pu)", "starting_structure": "a calculated one from the Alexandria database"}, "values": {"mean_charges_e": {"Ca": 1.61, "Mn": 1.86, "Pu": 2.32, "O": -1.27}, "mean_basin_volumes_Å3": {"Ca": 11.5, "Mn": 7.1, "Pu": 16.5, "O": 11.7}}, "ground_state": {"method": "r²SCAN+U", "program": "our DFT code", "energy_above_hull_meV_per_atom": 97, "magnetic_order": "ferromagnetic", "kind_of_order_is_decided_in_this_method": false}, "notes_on_the_results": {"notes": ["The remaining notes are on the crystal's structure and ground state.", "The crystal's relaxation moved far from the starting structure.", "The crystal's relaxation began in space group R3 with 10 atoms in the primitive cell, and didn't keep that symmetry.", "The ground state's moments on plutonium are the spins alone, without the orbital moments that spin–orbit coupling brings. The real moments on plutonium, and their order, may be quite different, or they may vanish.", "The magnetic order is undecided, since the states that were compared may fill their orbitals differently.", "The crystal comes out as a metal with its U, which suits insulators: a U favours moments, and an order of charges or orbitals that would open a gap can be missed."]}, "run_times": {"this_property": ["Our DFT code, r²SCAN+U single point with Bader charges (10 atoms, 9×9×9 k-mesh, spin-polarised): 65 s on 16 vCPUs (Intel Xeon)."]}}